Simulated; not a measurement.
{"formula": "LiYF4", "space_group": "I4_1/a", "property": "the elastic constants, and the bulk, shear and Young's moduli", "method": {"name": "small strains, starting from the crystal as relaxed in LDA", "program": "our DFT code", "run_in": "LDA", "as_run": ["Our DFT code strained the relaxed crystal, in LDA."], "in_general": "The cell is strained slightly along each independent direction, its atoms are relaxed, and the elastic constants are read from the stresses, in the ground state's own method and magnetic order. The moduli are Hill's means for a dense polycrystal at 0 K. They say how a perfect crystal gives at first, and nothing of when it yields or breaks. Our DFT code, VASP or ABINIT gives the forces and stresses, and our own scripts fit the constants to them. Outside our DFT code they also relax the atoms, and they correct VASP's stress for its cutoff."}, "notes": ["Our DFT code strained the relaxed crystal, in LDA."], "structure": {"origin_choice": 2, "cell": {"a": 5.063, "c": 10.541}, "sites": [["Li", "4a", 0, 0.25, 0.125], ["Y", "4b", 0, 0.25, 0.625], ["F", "16f", 0.1631, 0.029, 0.7938]], "relaxed_in": "LDA", "starting_structure": "a measured one from the Crystallography Open Database"}, "values": {"bulk_modulus_in_GPa": 97, "shear_modulus_in_GPa": 34, "Young's_modulus_in_GPa": 90}, "notes_on_the_results": {"notes": ["Elastic constants in GPa (atoms relaxed under strains of about 1%, x along a and y in the plane of a and b): C₁₁ = 135, C₁₂ = 65.7, C₁₃ = 74.6, C₃₃ = 184, C₄₄ = 41.8, C₆₆ = 22.3, C₁₆ = 13.2.", "A polycrystal, by Hill's mean: bulk modulus 96.7 GPa, shear modulus 33.6 GPa, Young's modulus 90.4 GPa, Poisson's ratio 0.34."]}, "run_times": {"this_calculation": ["Our DFT code, LDA relaxation in a fixed cell for the elastic constants, 3 runs (12 atoms, 128 k-points): from 5 s (1 step) to 16 s (5 steps) on 4 vCPUs (AMD EPYC), summing to 37 s.", "Our DFT code, LDA relaxation in a fixed cell for the elastic constants, 2 runs (12 atoms, 128 k-points, 5 steps): 18 s each on 16 vCPUs (AMD EPYC).", "Together these used 12 vCPU-minutes."]}}